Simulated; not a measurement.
{"formula": "Ni9Zn2Ge", "space_group": "P4/mmm", "property": "optical response and colour of a metal", "method": {"name": "r²SCAN", "program": "dft", "known_error": "In our tests on 21 metals, its reflectance near 633 nm missed the measured one by 4 percentage points in the median, but by 19 to 28 in copper, TiN and AuAl₂, and in an earlier test by 38 in VN."}, "notes": ["The spectrum is that of independent particles, without local fields or spin–orbit coupling. The free electrons' damping isn't calculated, but taken as 0.1 eV. The transitions between bands are smeared by 0.1 eV, and their lifetimes, which would smooth peaks and dips, are left out.", "A reflectance is a flat surface's at normal incidence, and the colour is that of its mirror reflection in daylight. They and ε are means over polarisations. The film is free-standing and has that mean ε, and the sunlight is AM1.5G. The sphere is far smaller than the wavelength, and a value for a range is a mean over photon energy.", "These are the figures of the magnetic order that is given, and can change much with that order. The plasma energy and colour can be far off if the moments are false.", "The lowest plasmon is taken as the first energy at which ε₁ rises through zero with an ε₂ under 2, or under 5 if that zero is sharp. The strongest peak of energy loss can lie far higher. Over 8 eV ε₁ often grazes zero, so the plasmon can be many eV wide, and another zero could have counted. Its energy hasn't been tested against measurement.", "The remaining notes are on the crystal's structure and ground state.", "r²SCAN can give a metal moments that are too large, or that the real one lacks, and can choose the wrong order."], "structure": {"cell": {"a": 3.536, "c": 10.59}, "sites": [["Ni", "1a", 0, 0, 0], ["Ni", "2e", 0, 0.5, 0.5], ["Ni", "2g", 0, 0, 0.3323], ["Ni", "4i", 0, 0.5, 0.1655], ["Zn", "2h", 0.5, 0.5, 0.3341], ["Ge", "1c", 0.5, 0.5, 0]], "relaxed_in": "r²SCAN", "starting_structure": "a calculated one from the Alexandria database"}, "values": {"unscreened_plasma_energy_of_free_electrons_eV": 3.91, "least_unscreened_plasma_energy_over_polarisations_eV": 3.51, "polarisation_of_plasmon_and_onset": "across c", "lowest_plasmon_eV": 16.45, "interband_onset_eV": null, "reflectance_percent": {"450 nm": 62, "550 nm": 67, "633 nm": 67, "650 nm": 68}, "permittivity_at_633_nm": {"ε1": -12, "ε2": 22}, "interband_ε2": {"0.5 eV": 68, "0.75 eV": 77, "1 eV": 69, "1.25 eV": 48, "1.5 eV": 35, "2 eV": 22, "3 eV": 9.0, "5 eV": 7.3}, "plasmonic_quality_−ε1/ε2_at_633_nm": 0.55, "colour_CIELAB": {"L*": 85, "a*": -1, "b*": 4, "C*": 4}, "sunlight_absorbed_by_an_opaque_piece_percent": 32, "daylight_through_a_10_nm_film_percent": 21, "width_of_hyperbolic_range_eV": 0.0, "absorption_of_a_small_sphere_in_water_um2_per_um3": {"400 to 700 nm": 18, "700 to 1350 nm": 3.2}, "mean_interband_ε2_from_800_to_2500_nm": 60}, "ground_state": {"method": "r²SCAN", "program": "dft", "energy_above_hull_meV_per_atom": 17, "magnetic_order": "ferromagnetic"}, "notes_on_the_results": {"notes": ["The free electrons' plasma energy is 3.91 eV (4.1 across c and 3.5 along c). The plasmon is given for light polarised across c, where the crystal conducts best. That polarisation's ε₁ first rises through zero at 0.58 eV, but with an ε₂ of 74 that is too damped to count as a plasmon. The lowest zero that is sharp, or has little loss, is the plasmon at 16.45 eV.", "For light polarised across c, the ε₂ of the transitions between bands is already over 1 at 0.3 eV, the lowest energy that is looked at, so no onset is given. A clear window, in which it stays under 1 just above the plasmon, is looked for only where the plasmon lies under 5 eV.", "The absorption of a small sphere of it in water has no strong, clear peak between 0.5 and 5 eV, but rises to 66 μm² per μm³ by 5 eV. The sphere's plasmon needs ε₁ near −3.5 and a small ε₂.", "From 3.92 eV to 4.11 eV, ε₁ is negative for one polarisation and positive for another. But to count as hyperbolic it has to be larger in size than ε₂ in both, and no such range is 0.05 eV wide. Within that stretch it comes nearest at 4.07 eV, where ε is 0.22 + 8.7i across c and −0.25 + 8.7i along c."]}, "run_times": {"this_property": ["r²SCAN single point with independent-particle optics (12 atoms, 726 k-points, 363-point k-mesh for the optics, 193 bands, k·p interpolation between the k-points, spin-polarised): 90 s on 16 vCPUs (AMD EPYC)."]}}